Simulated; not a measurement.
{"material": "VH₂ on Si(111)", "family": "metallic compounds on silicon and germanium", "design": {"semiconductor": "Si", "face": "(111)", "contact": "VH2"}, "name": "VH₂ on Si(111)", "semiconductor": "Si", "semiconductor_face": "(111)", "contact": "VH2", "contact_structure": "relaxed from COD 1538936", "contact_space_group": "Fm-3m", "spin": "none, so any magnetic order is left out", "terminating_element": null, "segregated_element": null, "method": "Periodic cells of alternating semiconductor and contact, each with two interfaces and its own orientation of the contact, which takes the strain. The learned potential PET-MAD chose each cell's endings and arrangement. Our DFT code then relaxed all but the semiconductor's middle in r²SCAN (PAW, 480 eV). A barrier joins r²SCAN's Fermi level to the bulk's HSE06 band edges through the electrostatic potential in that middle, with spin–orbit coupling in the valence edge. It and the interface energy are means of the cell's two interfaces. The interface energy is against the bulk semiconductor and the strained contact, whose strain energy is the learned potential's, at the chemical potentials given, which are in the middle of any range that is left free, and against the pure element for any added atoms. That with no reservoir has each cell at the potentials that favour it least, of those that the two crystals allow. A relaxation has settled once its forces are under 0.12 eV/Å and the next step promises under 0.03 eV, or once they are under 0.35 eV/Å and two steps have gained under 0.03 eV.", "check_against_measurements": {"summary": "This method failed its comparison with measurements on such contacts. Against published barriers of 12 compound contacts on Si and Ge, half of them sputtered nitrides and most with one reading, it was 0.30 eV off (root mean square). The difference between two contacts was 0.36 eV off, which is worse than the 0.26 eV of predicting none, and had the right sign in only 7 of 18 pairs that differ by 0.2 eV or more. Three of the nitrides, including the worst miss, had an amorphous layer at the interface, which the calculation lacks, but it fails without them too. SiGe and interface energies are unchecked. So these values are this method's, and aren't known to be a real contact's.", "properties": {}}, "notes": ["every interface is clean and at 0 K; the search lets the outer 3 to 4 Å of each crystal mix, which for a reactive metal can take up most or all of the contact, as that may be only 11 Å thick", "the search is short and can miss the lowest arrangement, and the barriers have no image lowering or band bending", "the k-mesh is shifted to leave out the zone's centre, so states at a band's very edge aren't sampled; a negative barrier means that the Fermi level lies in the band, and its size is rough", "VASP supplied the band edges' small steps from the k-mesh to the true extrema, and the spin–orbit shift"], "caution": "Some of these results are doubtful; see the notes after them.", "electron_barrier_eV": 0.32, "hole_barrier_eV": 0.8, "hse06_band_gap_eV": 1.12, "interface_energy_J_per_m2": 0.93, "interface_energy_with_no_reservoir_J_per_m2": 1.47, "values_are": "means over the cells", "cells_without_a_result": 0, "barrier_standard_error_eV": 0.08, "barrier_standard_error_is": "from the 0.14 eV by which such a contact's cells usually scatter", "chemical_potentials_against_the_elements_eV": {"Si": 0.0, "V": -0.35, "H": -0.18}, "cells": [{"contact_face": "(111)", "contact_strains_percent": [-1.8, -1.8], "area_angstrom2": 51.3, "formula": "H70Si60V45", "electron_barrier_eV": 0.41, "hole_barrier_eV": 0.71, "interface_energy_J_per_m2": 0.87, "rough_electron_barriers_at_the_semiconductors_upper_and_lower_faces_from_the_field_in_its_middle_eV": [0.47, 0.34], "depth_of_the_deepest_atom_whose_bonding_differs_from_the_bulks_angstrom": 4.0, "k_mesh": [4, 4, 1], "largest_force_eV_per_angstrom": 0.141, "relaxation_settled": true, "thickest_mixed_layer_angstrom": 1.5, "contact_atoms": 115, "contact_atoms_over_3.6_angstrom_from_the_semiconductors": 83, "structure_from_the_learned_potential": {"lattice_angstrom": [[7.693, 0.0, 0.0], [-3.846, 6.662, 0.0], [-0.539, -2.85, 36.91]], "species": ["H", "H", "H", "H", "H", "H", "V", "V", "V", "V", "V", "V", "V", "H", "H", "H", "H", "H", "H", "H", "H", "H", "H", "H", "H", "H", "H", "V", "V", "V", "V", "V", "V", "V", "H", "Si", "Si", "Si", "Si", "Si", "Si", "V", "V", "Si", "Si", "Si", "Si", "Si", "Si", "Si", "Si", "Si", "Si", "Si", "Si", "Si", "Si", "Si", "Si", "Si", "Si", "Si", "Si", "Si", "Si", "Si", "Si", "Si", "Si", "Si", "Si", "Si", "Si", "Si", "Si", "Si", "Si", "Si", "Si", "Si", "Si", "Si", "Si", "Si", "Si", "Si", "Si", "Si", "Si", "Si", "Si", "V", "Si", "Si", "Si", "Si", "Si", "Si", "V", "V", "V", "V", "V", "V", "V", "H", "H", "H", "H", "H", "H", "H", "H", "H", "H", "H", "H", "H", "H", "V", "V", "V", "V", "V", "V", "V", "H", "H", "H", "H", "H", "H", "H", "H", "H", "H", "H", "H", "H", "H", "V", "V", "V", "V", "V", "V", "V", "H", "H", "H", "H", "H", "H", "H", "H", "H", "H", "H", "H", "H", "H", "V", "V", "V", "V", "V", "V", "V", "H", "H", "H", "H", "H", "H", "H"], "cartesian_positions_angstrom": [[0.828, 2.056, -15.447], [3.575, 3.02, -15.448], [1.366, 4.919, -15.447], [4.119, 5.872, -15.447], [3.025, 0.158, -15.447], [-1.376, 3.964, -15.447], [2.463, 6.218, -14.842], [4.15, 1.422, -14.843], [-0.845, 2.36, -14.842], [1.922, 3.335, -14.835], [1.38, 0.463, -14.825], [4.679, 4.299, -14.823], [-0.293, 5.238, -14.822], [-0.277, 0.794, -14.238], [5.22, 2.695, -14.236], [0.826, 6.505, -14.234], [2.471, 1.74, -14.207], [3.026, 4.605, -14.207], [0.269, 3.652, -14.205], [-1.924, 5.553, -14.152], [1.922, 3.331, -13.034], [2.52, 6.116, -13.008], [4.036, 1.417, -13.007], [-0.79, 2.457, -13.007], [1.372, 0.389, -12.99], [4.745, 4.324, -12.987], [-0.346, 5.277, -12.985], [-0.257, 0.809, -12.431], [5.199, 2.704, -12.427], [0.83, 6.484, -12.425], [2.352, 1.742, -12.346], [3.085, 4.497, -12.343], [0.335, 3.754, -12.34], [-1.922, 5.553, -12.104], [5.772, 1.112, -11.804], [3.226, 0.315, -10.53], [-1.348, 3.713, -10.529], [3.886, 5.975, -10.529], [3.619, 2.728, -10.487], [1.598, 5.102, -10.482], [0.543, 2.163, -10.485], [5.764, 1.11, -10.009], [-1.918, 5.553, -8.981], [1.93, 3.336, -8.594], [0.127, 6.591, -8.302], [5.65, 3.27, -8.292], [0.013, 0.14, -8.292], [0.003, 4.331, -7.476], [2.031, 1.168, -7.476], [3.753, 4.506, -7.474], [5.78, 1.114, -7.416], [1.923, 1.11, -5.104], [0.0, 4.442, -5.104], [5.77, 1.11, -5.104], [3.846, 4.442, -5.104], [3.846, 2.221, -4.318], [1.923, 5.552, -4.318], [0.0, 2.221, -4.318], [-1.923, 5.552, -4.318], [3.846, 2.221, -1.963], [1.923, 5.552, -1.963], [0.0, 2.221, -1.963], [-1.923, 5.552, -1.963], [-1.923, 3.331, -1.178], [-3.846, 6.662, -1.178], [1.923, 3.331, -1.178], [0.0, 6.662, -1.178], [-1.923, 3.331, 1.178], [-3.846, 6.662, 1.178], [1.923, 3.331, 1.178], [0.0, 6.662, 1.178], [0.0, 4.442, 1.963], [1.923, 1.11, 1.963], [3.846, 4.442, 1.963], [5.77, 1.11, 1.963], [0.0, 4.442, 4.318], [1.923, 1.11, 4.318], [3.846, 4.442, 4.318], [5.77, 1.11, 4.318], [1.923, 5.552, 5.104], [3.846, 2.221, 5.104], [-1.923, 5.552, 5.104], [0.0, 2.221, 5.104], [1.933, 5.478, 7.448], [0.045, 2.277, 7.448], [3.763, 2.239, 7.45], [-1.935, 5.552, 7.517], [-0.044, 0.057, 8.219], [5.728, 3.273, 8.222], [0.056, 6.661, 8.227], [1.913, 3.332, 8.544], [-1.914, 5.547, 10.258], [-0.109, 0.681, 10.483], [5.228, 2.895, 10.484], [0.254, 3.973, 10.479], [2.202, 1.564, 10.479], [3.316, 4.465, 10.483], [0.656, 6.413, 10.487], [5.769, 1.115, 12.138], [3.504, 2.878, 12.295], [0.741, 2.193, 12.294], [1.53, 4.927, 12.299], [-1.385, 4.033, 12.341], [2.975, 0.116, 12.341], [4.184, 5.851, 12.349], [-0.915, 2.395, 12.939], [4.155, 1.341, 12.94], [2.53, 6.262, 12.942], [1.327, 0.568, 12.959], [-0.174, 5.231, 12.96], [4.618, 4.199, 12.961], [1.924, 3.331, 12.996], [5.772, 1.112, 14.091], [0.81, 2.083, 14.151], [3.566, 2.991, 14.153], [1.401, 4.923, 14.154], [-1.379, 3.976, 14.17], [3.02, 0.149, 14.17], [4.134, 5.872, 14.174], [-0.84, 2.378, 14.769], [4.137, 1.418, 14.771], [2.478, 6.209, 14.771], [1.371, 0.496, 14.774], [-0.257, 5.234, 14.775], [4.66, 4.275, 14.776], [1.925, 3.335, 14.789], [5.216, 2.692, 15.399], [0.836, 6.502, 15.401], [-0.274, 0.805, 15.4], [0.272, 3.642, 15.405], [2.485, 1.746, 15.405], [3.021, 4.61, 15.406], [-1.92, 5.554, 15.403], [-0.818, 2.385, 16.585], [1.927, 3.334, 16.599], [-0.271, 5.236, 16.589], [1.379, 0.478, 16.588], [4.673, 4.286, 16.588], [2.478, 6.188, 16.587], [4.125, 1.426, 16.586], [0.277, 3.654, 17.212], [3.023, 4.608, 17.212], [0.831, 6.505, 17.209], [2.479, 1.748, 17.212], [-1.92, 5.556, 17.207], [-0.272, 0.801, 17.208], [5.222, 2.699, 17.207], [5.773, 1.11, 17.841], [0.83, 2.066, 17.843], [-1.369, 3.968, 17.84], [4.125, 5.873, 17.842], [3.575, 3.018, 17.842], [1.378, 4.919, 17.86], [3.03, 0.158, 17.842], [0.286, 3.655, 19.03], [3.024, 4.605, 19.029], [0.832, 6.499, 19.027], [2.479, 1.75, 19.029], [-1.914, 5.553, 19.027], [-0.27, 0.794, 19.026], [5.227, 2.698, 19.024], [1.381, 4.922, 19.707], [4.125, 5.872, 19.657], [5.772, 1.111, 19.654], [3.576, 3.025, 19.653], [3.033, 0.163, 19.656], [0.828, 2.072, 19.657], [-1.363, 3.969, 19.653], [-0.817, 2.38, 20.278], [1.927, 3.343, 20.286], [-0.258, 5.236, 20.286], [1.382, 0.48, 20.272], [4.68, 4.289, 20.276], [2.474, 6.181, 20.287], [4.125, 1.432, 20.277]]}, "structure_relaxed_in_r2scan": {"lattice_angstrom": [[7.693, 0.0, 0.0], [-3.846, 6.662, 0.0], [-0.531, -2.854, 36.985]], "species": ["H", "H", "H", "H", "H", "H", "V", "V", "V", "V", "V", "V", "V", "H", "H", "H", "H", "H", "H", "H", "H", "H", "H", "H", "H", "H", "H", "V", "V", "V", "V", "V", "V", "V", "H", "Si", "Si", "Si", "Si", "Si", "Si", "V", "V", "Si", "Si", "Si", "Si", "Si", "Si", "Si", "Si", "Si", "Si", "Si", "Si", "Si", "Si", "Si", "Si", "Si", "Si", "Si", "Si", "Si", "Si", "Si", "Si", "Si", "Si", "Si", "Si", "Si", "Si", "Si", "Si", "Si", "Si", "Si", "Si", "Si", "Si", "Si", "Si", "Si", "Si", "Si", "Si", "Si", "Si", "Si", "Si", "V", "Si", "Si", "Si", "Si", "Si", "Si", "V", "V", "V", "V", "V", "V", "V", "H", "H", "H", "H", "H", "H", "H", "H", "H", "H", "H", "H", "H", "H", "V", "V", "V", "V", "V", "V", "V", "H", "H", "H", "H", "H", "H", "H", "H", "H", "H", "H", "H", "H", "H", "V", "V", "V", "V", "V", "V", "V", "H", "H", "H", "H", "H", "H", "H", "H", "H", "H", "H", "H", "H", "H", "V", "V", "V", "V", "V", "V", "V", "H", "H", "H", "H", "H", "H", "H"], "cartesian_positions_angstrom": [[0.825, 2.046, -15.467], [3.573, 3.007, -15.467], [1.37, 4.907, -15.469], [4.117, 5.845, -15.459], [3.014, 0.154, -15.458], [-1.363, 3.955, -15.455], [2.467, 6.179, -14.861], [4.122, 1.42, -14.856], [-0.825, 2.361, -14.855], [1.922, 3.319, -14.852], [1.363, 0.447, -14.841], [4.687, 4.269, -14.827], [-0.283, 5.237, -14.832], [-0.299, 0.78, -14.286], [5.23, 2.665, -14.283], [0.832, 6.511, -14.283], [2.464, 1.721, -14.226], [3.029, 4.59, -14.23], [0.267, 3.644, -14.22], [-1.921, 5.54, -14.127], [1.923, 3.315, -13.034], [2.516, 6.099, -13.056], [4.032, 1.4, -13.051], [-0.791, 2.447, -13.05], [1.35, 0.382, -12.978], [4.748, 4.298, -12.975], [-0.337, 5.266, -12.974], [-0.315, 0.8, -12.512], [5.208, 2.645, -12.511], [0.858, 6.493, -12.505], [2.361, 1.726, -12.418], [3.076, 4.502, -12.428], [0.327, 3.723, -12.409], [-1.928, 5.542, -12.075], [5.762, 1.096, -11.802], [3.3, 0.315, -10.576], [-1.369, 3.63, -10.571], [3.837, 6.0, -10.571], [3.614, 2.757, -10.547], [1.572, 5.073, -10.532], [0.564, 2.112, -10.538], [5.755, 1.107, -9.984], [-1.913, 5.553, -9.045], [1.923, 3.363, -8.548], [0.081, 6.64, -8.289], [5.683, 3.284, -8.283], [0.032, 0.104, -8.294], [0.008, 4.367, -7.458], [2.0, 1.185, -7.46], [3.77, 4.482, -7.459], [5.798, 1.103, -7.42], [1.923, 1.11, -5.104], [0.0, 4.442, -5.104], [5.77, 1.11, -5.104], [3.846, 4.442, -5.104], [3.846, 2.221, -4.318], [1.923, 5.552, -4.318], [0.0, 2.221, -4.318], [-1.923, 5.552, -4.318], [3.846, 2.221, -1.963], [1.923, 5.552, -1.963], [0.0, 2.221, -1.963], [-1.923, 5.552, -1.963], [-1.923, 3.331, -1.178], [-3.846, 6.662, -1.178], [1.923, 3.331, -1.178], [0.0, 6.662, -1.178], [-1.923, 3.331, 1.178], [-3.846, 6.662, 1.178], [1.923, 3.331, 1.178], [0.0, 6.662, 1.178], [0.0, 4.442, 1.963], [1.923, 1.11, 1.963], [3.846, 4.442, 1.963], [5.77, 1.11, 1.963], [0.0, 4.442, 4.318], [1.923, 1.11, 4.318], [3.846, 4.442, 4.318], [5.77, 1.11, 4.318], [1.923, 5.552, 5.104], [3.846, 2.221, 5.104], [-1.923, 5.552, 5.104], [0.0, 2.221, 5.104], [1.92, 5.48, 7.448], [0.065, 2.253, 7.445], [3.778, 2.257, 7.449], [-1.931, 5.549, 7.478], [-0.056, 0.037, 8.248], [5.76, 3.266, 8.243], [0.052, 6.688, 8.249], [1.921, 3.333, 8.493], [-1.903, 5.533, 10.01], [-0.072, 0.574, 10.539], [5.291, 2.987, 10.546], [0.21, 3.988, 10.504], [2.209, 1.506, 10.49], [3.346, 4.501, 10.486], [0.539, 6.443, 10.549], [5.766, 1.111, 12.214], [3.504, 2.885, 12.312], [0.72, 2.166, 12.324], [1.515, 4.939, 12.324], [-1.389, 4.062, 12.466], [2.94, 0.117, 12.465], [4.221, 5.824, 12.465], [-0.914, 2.4, 12.962], [4.138, 1.359, 12.96], [2.535, 6.246, 12.955], [1.305, 0.578, 12.996], [-0.164, 5.247, 12.99], [4.612, 4.169, 12.993], [1.91, 3.328, 12.953], [5.762, 1.113, 14.096], [0.8, 2.079, 14.147], [3.56, 2.992, 14.141], [1.395, 4.927, 14.146], [-1.381, 3.966, 14.234], [3.02, 0.16, 14.233], [4.118, 5.872, 14.233], [-0.843, 2.374, 14.801], [4.127, 1.424, 14.799], [2.469, 6.204, 14.801], [1.364, 0.494, 14.807], [-0.259, 5.229, 14.804], [4.649, 4.272, 14.805], [1.917, 3.333, 14.791], [5.209, 2.693, 15.425], [0.827, 6.508, 15.426], [-0.285, 0.803, 15.428], [0.271, 3.64, 15.428], [2.473, 1.754, 15.43], [3.005, 4.606, 15.424], [-1.928, 5.552, 15.455], [-0.825, 2.383, 16.606], [1.922, 3.331, 16.597], [-0.276, 5.236, 16.612], [1.377, 0.474, 16.617], [4.674, 4.289, 16.612], [2.478, 6.187, 16.603], [4.119, 1.428, 16.607], [0.274, 3.648, 17.233], [3.022, 4.601, 17.228], [0.831, 6.506, 17.234], [2.473, 1.746, 17.242], [-1.921, 5.553, 17.269], [-0.275, 0.796, 17.24], [5.219, 2.7, 17.236], [5.77, 1.113, 17.89], [0.824, 2.064, 17.887], [-1.371, 3.961, 17.894], [4.118, 5.867, 17.892], [3.571, 3.017, 17.889], [1.375, 4.917, 17.887], [3.03, 0.162, 17.894], [0.283, 3.644, 19.061], [3.029, 4.592, 19.059], [0.837, 6.496, 19.062], [2.484, 1.738, 19.069], [-1.915, 5.547, 19.081], [-0.263, 0.787, 19.066], [5.233, 2.687, 19.068], [1.382, 4.909, 19.709], [4.126, 5.859, 19.717], [5.783, 1.096, 19.716], [3.58, 3.006, 19.716], [3.037, 0.15, 19.717], [0.837, 2.062, 19.712], [-1.362, 3.962, 19.716], [-0.81, 2.373, 20.345], [1.925, 3.35, 20.346], [-0.237, 5.224, 20.351], [1.384, 0.47, 20.337], [4.677, 4.277, 20.343], [2.463, 6.154, 20.351], [4.133, 1.416, 20.348]]}}, {"contact_face": "(111)", "contact_strains_percent": [-0.8, -0.8], "area_angstrom2": 89.7, "formula": "H120Si106V76", "electron_barrier_eV": 0.28, "hole_barrier_eV": 0.84, "interface_energy_J_per_m2": 0.97, "depth_of_the_deepest_atom_whose_bonding_differs_from_the_bulks_angstrom": 3.9, "k_mesh": [4, 4, 1], "largest_force_eV_per_angstrom": 0.116, "relaxation_settled": true, "thickest_mixed_layer_angstrom": 0.7, "contact_atoms": 196, "contact_atoms_over_3.6_angstrom_from_the_semiconductors": 144, "structure_from_the_learned_potential": {"lattice_angstrom": [[-1.923, 9.993, 0.0], [-7.693, -6.662, 0.0], [-2.571, -0.748, 36.96]], "species": ["H", "H", "H", "H", "H", "H", "H", "H", "H", "H", "H", "H", "V", "V", "V", "V", "V", "V", "V", "V", "V", "V", "V", "V", "H", "H", "H", "H", "H", "H", "H", "H", "H", "H", "H", "H", "H", "H", "H", "H", "H", "H", "H", "H", "H", "H", "H", "V", "V", "V", "V", "V", "V", "V", "V", "V", "V", "V", "V", "H", "Si", "Si", "Si", "Si", "Si", "Si", "Si", "Si", "Si", "Si", "Si", "V", "V", "Si", "Si", "Si", "Si", "Si", "Si", "Si", "Si", "Si", "Si", "Si", "Si", "Si", "Si", "Si", "Si", "Si", "Si", "Si", "Si", "Si", "Si", "Si", "Si", "Si", "Si", "Si", "Si", "Si", "Si", "Si", "Si", "Si", "Si", "Si", "Si", "Si", "Si", "Si", "Si", "Si", "Si", "Si", "Si", "Si", "Si", "Si", "Si", "Si", "Si", "Si", "Si", "Si", "Si", "Si", "Si", "Si", "Si", "Si", "Si", "Si", "Si", "Si", "Si", "Si", "Si", "Si", "Si", "Si", "Si", "Si", "Si", "Si", "Si", "Si", "Si", "Si", "Si", "Si", "Si", "Si", "Si", "Si", "Si", "V", "V", "Si", "Si", "Si", "Si", "Si", "Si", "Si", "Si", "Si", "Si", "Si", "V", "V", "V", "V", "V", "V", "V", "V", "V", "V", "V", "V", "H", "H", "H", "H", "H", "H", "H", "H", "H", "H", "H", "H", "H", "H", "H", "H", "H", "H", "H", "H", "H", "H", "H", "H", "V", "V", "V", "V", "V", "V", "V", "V", "V", "V", "V", "V", "H", "H", "H", "H", "H", "H", "H", "H", "H", "H", "H", "H", "H", "H", "H", "H", "H", "H", "H", "H", "H", "H", "H", "H", "V", "V", "V", "V", "V", "V", "V", "V", "V", "V", "V", "V", "H", "H", "H", "H", "H", "H", "H", "H", "H", "H", "H", "H", "H", "H", "H", "H", "H", "H", "H", "H", "H", "H", "H", "H", "V", "V", "V", "V", "V", "V", "V", "V", "V", "V", "V", "V", "H", "H", "H", "H", "H", "H", "H", "H", "H", "H", "H", "H"], "cartesian_positions_angstrom": [[-3.585, -2.509, -15.472], [-2.625, 8.032, -15.469], [-3.585, 5.254, -15.456], [-6.483, 4.673, -15.442], [-2.637, 0.271, -15.445], [-6.494, -3.081, -15.425], [-5.484, -0.295, -15.425], [-7.461, -5.872, -15.432], [-4.524, 2.475, -15.426], [-7.417, 1.888, -15.427], [-8.373, -0.872, -15.42], [-1.672, 3.031, -15.412], [-2.31, -1.386, -14.88], [-2.301, 6.368, -14.871], [-5.197, 5.815, -14.875], [-6.186, -4.758, -14.834], [-9.03, 2.46, -14.831], [-6.132, 2.999, -14.818], [-5.181, -1.962, -14.823], [-3.263, 3.608, -14.806], [-1.371, 1.361, -14.806], [-4.216, 0.822, -14.793], [-7.075, 0.229, -14.778], [-8.093, -2.533, -14.756], [-3.912, 6.934, -14.309], [-4.883, -3.634, -14.305], [-8.699, 0.789, -14.255], [-7.742, 3.56, -14.254], [-4.877, 4.156, -14.249], [-1.006, -0.304, -14.226], [-3.919, -0.86, -14.209], [-6.766, -1.453, -14.18], [-2.952, 1.956, -14.159], [-2.001, 4.729, -14.165], [-7.788, -4.217, -14.164], [-5.802, 1.343, -14.136], [-2.32, -1.27, -13.122], [-5.206, 5.901, -13.072], [-2.364, 6.458, -13.063], [-6.264, -4.829, -13.019], [-4.127, 0.838, -13.0], [-6.043, 2.937, -13.003], [-8.981, 2.412, -13.008], [-3.284, 3.672, -12.981], [-1.5, 1.258, -12.954], [-6.997, 0.14, -12.946], [-8.18, -2.581, -12.922], [-3.948, 7.082, -12.5], [-4.966, -3.693, -12.51], [-7.634, 3.55, -12.437], [-8.637, 0.711, -12.42], [-4.901, 4.232, -12.41], [-0.95, -0.367, -12.369], [-3.88, -0.829, -12.373], [-6.715, -1.611, -12.36], [-7.905, -4.357, -12.304], [-2.076, 4.866, -12.292], [-2.972, 2.068, -12.255], [-5.726, 1.272, -12.2], [-4.974, -2.072, -11.966], [-7.459, 1.868, -10.609], [-8.266, -1.012, -10.604], [-3.974, 5.771, -10.585], [-6.449, 4.837, -10.576], [-7.257, -6.155, -10.55], [-2.234, -1.441, -10.546], [-6.638, -3.474, -10.545], [-4.851, 2.812, -10.505], [-1.669, 3.257, -10.491], [-3.643, 0.67, -10.438], [-5.777, -0.512, -10.411], [-4.349, -2.68, -10.319], [-1.983, 7.584, -10.13], [-7.665, 0.018, -8.444], [-3.885, 6.632, -8.377], [-5.706, 3.336, -8.311], [-9.567, 3.387, -8.271], [-5.861, -3.32, -8.255], [-1.882, 3.351, -8.179], [-3.826, 0.127, -8.163], [-3.853, -2.169, -7.574], [-1.934, 7.78, -7.533], [-7.641, 4.452, -7.453], [-3.826, 4.453, -7.444], [-5.813, 1.153, -7.436], [-7.701, -2.133, -7.428], [-1.863, 1.145, -7.418], [-7.693, -2.221, -5.104], [-1.923, 7.773, -5.104], [-5.77, 1.11, -5.104], [-7.693, 4.442, -5.104], [-1.923, 1.11, -5.104], [-3.846, 4.442, -5.104], [-3.846, -2.221, -5.104], [-5.77, -1.11, -4.318], [-7.693, 2.221, -4.318], [-3.846, 2.221, -4.318], [-5.77, 5.552, -4.318], [-7.693, -4.442, -4.318], [-1.923, 5.552, -4.318], [-1.923, -1.11, -4.318], [-5.77, -1.11, -1.963], [-7.693, 2.221, -1.963], [-3.846, 2.221, -1.963], [-5.77, 5.552, -1.963], [-7.693, -4.442, -1.963], [-1.923, 5.552, -1.963], [-1.923, -1.11, -1.963], [-3.846, 0.0, -1.178], [-5.77, 3.331, -1.178], [-1.923, 3.331, -1.178], [-3.846, 6.662, -1.178], [-5.77, -3.331, -1.178], [-7.693, 0.0, -1.178], [-1.923, 9.993, -1.178], [-3.846, 0.0, 1.178], [-5.77, 3.331, 1.178], [-1.923, 3.331, 1.178], [-3.846, 6.662, 1.178], [-5.77, -3.331, 1.178], [-7.693, 0.0, 1.178], [-1.923, 9.993, 1.178], [-1.923, 1.11, 1.963], [-3.846, 4.442, 1.963], [-7.693, -2.221, 1.963], [-1.923, 7.773, 1.963], [-3.846, -2.221, 1.963], [-5.77, 1.11, 1.963], [-7.693, 4.442, 1.963], [-1.923, 1.11, 4.318], [-3.846, 4.442, 4.318], [-7.693, -2.221, 4.318], [-1.923, 7.773, 4.318], [-3.846, -2.221, 4.318], [-5.77, 1.11, 4.318], [-7.693, 4.442, 4.318], [-7.693, -4.442, 5.104], [-1.923, 5.552, 5.104], [-5.77, -1.11, 5.104], [-7.693, 2.221, 5.104], [-1.923, -1.11, 5.104], [-3.846, 2.221, 5.104], [-5.77, 5.552, 5.104], [-5.775, 5.59, 7.44], [-2.0, -1.067, 7.428], [-1.942, 5.611, 7.422], [-7.768, -4.435, 7.578], [-5.806, -1.125, 7.53], [-7.688, 2.266, 7.456], [-5.781, -3.386, 8.361], [-3.869, 0.004, 8.414], [-3.854, 6.716, 8.18], [-5.737, 3.384, 8.254], [-2.043, 3.407, 8.174], [-3.903, 2.19, 7.435], [-9.668, 3.269, 8.298], [-7.74, 0.063, 8.269], [-5.738, -1.208, 10.13], [-7.194, -5.043, 10.328], [-7.675, -2.621, 10.545], [-8.003, 0.595, 10.558], [-4.994, -3.732, 10.561], [-3.718, 6.875, 10.49], [-2.504, 3.806, 10.441], [-3.341, -0.936, 10.624], [-5.001, 3.756, 10.474], [-7.537, 3.152, 10.611], [-0.611, -0.622, 10.62], [-5.454, 1.144, 10.666], [-2.214, 1.38, 10.584], [-3.428, -2.714, 12.268], [-0.272, 5.646, 12.394], [-6.345, 4.496, 12.301], [-6.294, -3.233, 12.477], [-1.279, 2.837, 12.365], [-2.221, 7.664, 12.297], [-5.034, -0.465, 12.445], [-7.152, -6.146, 12.484], [-2.22, -0.027, 12.571], [-7.026, 1.746, 12.548], [-3.391, 5.081, 12.255], [-4.07, 2.329, 12.245], [-4.991, 5.592, 12.927], [-1.972, 6.006, 12.955], [-1.972, -1.772, 12.977], [-6.686, 0.031, 13.07], [-4.962, -2.17, 13.061], [-0.149, 4.003, 13.133], [-2.872, 3.47, 13.018], [-5.957, -4.906, 13.078], [-5.719, 2.897, 12.995], [-1.009, 1.199, 13.106], [-8.714, 2.158, 13.053], [-3.811, 0.7, 13.054], [-3.308, -2.727, 14.162], [-0.375, 5.62, 14.247], [-6.203, 4.498, 14.182], [-6.173, -3.271, 14.295], [-1.344, 2.834, 14.248], [-2.303, 7.783, 14.177], [-5.17, -0.492, 14.288], [-3.301, 5.06, 14.152], [-2.299, 0.054, 14.355], [0.562, 0.591, 14.327], [-7.108, 1.711, 14.335], [-4.206, 2.298, 14.17], [-4.908, 5.607, 14.77], [-1.992, -1.65, 14.808], [-2.004, 6.137, 14.814], [-0.083, 3.956, 14.894], [-4.873, -2.163, 14.871], [-6.781, 0.043, 14.878], [-2.953, 3.41, 14.813], [-5.853, -4.945, 14.876], [-5.816, 2.851, 14.814], [-1.045, 8.9, 14.872], [-1.028, 1.182, 14.905], [-3.906, 0.65, 14.867], [-3.61, 6.68, 15.424], [-1.686, 4.499, 15.469], [-4.56, -3.836, 15.452], [-6.473, -1.618, 15.489], [-4.549, 3.965, 15.431], [-0.715, 7.234, 15.464], [-3.584, -1.049, 15.46], [-0.723, -0.522, 15.472], [0.251, 2.291, 15.499], [-5.51, 1.185, 15.47], [-2.631, 1.759, 15.476], [-7.44, 3.37, 15.465], [-1.031, 8.929, 16.677], [-0.07, 3.943, 16.7], [-1.033, 1.161, 16.701], [-1.994, -1.616, 16.642], [-4.88, 5.605, 16.619], [-1.995, 6.156, 16.643], [-2.956, 3.393, 16.652], [-3.912, 0.618, 16.676], [-4.876, -2.162, 16.675], [-5.843, -4.946, 16.681], [-5.839, 2.834, 16.649], [-6.795, 0.059, 16.683], [-0.717, -0.511, 17.277], [-1.679, 4.501, 17.281], [-2.638, 1.734, 17.283], [-3.59, -1.049, 17.264], [-4.552, -3.831, 17.262], [-3.599, 6.711, 17.252], [-4.555, 3.951, 17.26], [-5.516, 1.18, 17.28], [-6.478, -1.604, 17.289], [0.249, 2.278, 17.297], [-7.44, 3.381, 17.271], [-0.714, 7.268, 17.273], [-7.122, 1.718, 17.899], [-6.153, -3.277, 17.89], [0.57, 0.6, 17.9], [-2.318, 7.815, 17.894], [-3.28, 5.054, 17.892], [-0.393, 5.606, 17.904], [-1.355, 2.836, 17.909], [-2.313, 0.057, 17.898], [-3.271, -2.722, 17.875], [-6.157, 4.495, 17.882], [-4.237, 2.289, 17.902], [-5.192, -0.493, 17.896], [-0.713, -0.511, 19.095], [-1.666, 4.495, 19.101], [-2.636, 1.722, 19.101], [-3.595, -1.05, 19.084], [-4.554, -3.831, 19.075], [-3.586, 6.71, 19.078], [-4.548, 3.943, 19.084], [-5.514, 1.177, 19.098], [-6.481, -1.604, 19.098], [0.244, 2.272, 19.103], [-7.441, 3.382, 19.09], [-0.704, 7.271, 19.094], [-2.318, 0.057, 19.713], [-3.266, 5.051, 19.719], [-4.235, 2.288, 19.724], [-5.199, -0.486, 19.705], [-6.158, -3.272, 19.693], [-3.268, -2.716, 19.686], [-6.155, 4.498, 19.694], [-7.117, 1.724, 19.715], [-0.388, 5.615, 19.72], [-1.359, 2.835, 19.725], [0.567, 0.603, 19.712], [-2.308, 7.818, 19.713], [-1.029, 8.932, 20.323], [-0.07, 3.94, 20.322], [-1.034, 1.163, 20.32], [-1.987, -1.615, 20.315], [-4.872, 5.61, 20.292], [-1.987, 6.157, 20.346], [-2.954, 3.389, 20.36], [-3.917, 0.618, 20.333], [-4.874, -2.162, 20.279], [-5.84, -4.943, 20.288], [-5.838, 2.837, 20.331], [-6.799, 0.06, 20.335]]}, "structure_relaxed_in_r2scan": {"lattice_angstrom": [[-1.923, 9.993, 0.0], [-7.693, -6.662, 0.0], [-2.478, -0.623, 36.897]], "species": ["H", "H", "H", "H", "H", "H", "H", "H", "H", "H", "H", "H", "V", "V", "V", "V", "V", "V", "V", "V", "V", "V", "V", "V", "H", "H", "H", "H", "H", "H", "H", "H", "H", "H", "H", "H", "H", "H", "H", "H", "H", "H", "H", "H", "H", "H", "H", "V", "V", "V", "V", "V", "V", "V", "V", "V", "V", "V", "V", "H", "Si", "Si", "Si", "Si", "Si", "Si", "Si", "Si", "Si", "Si", "Si", "V", "V", "Si", "Si", "Si", "Si", "Si", "Si", "Si", "Si", "Si", "Si", "Si", "Si", "Si", "Si", "Si", "Si", "Si", "Si", "Si", "Si", "Si", "Si", "Si", "Si", "Si", "Si", "Si", "Si", "Si", "Si", "Si", "Si", "Si", "Si", "Si", "Si", "Si", "Si", "Si", "Si", "Si", "Si", "Si", "Si", "Si", "Si", "Si", "Si", "Si", "Si", "Si", "Si", "Si", "Si", "Si", "Si", "Si", "Si", "Si", "Si", "Si", "Si", "Si", "Si", "Si", "Si", "Si", "Si", "Si", "Si", "Si", "Si", "Si", "Si", "Si", "Si", "Si", "Si", "Si", "Si", "Si", "Si", "Si", "Si", "V", "V", "Si", "Si", "Si", "Si", "Si", "Si", "Si", "Si", "Si", "Si", "Si", "V", "V", "V", "V", "V", "V", "V", "V", "V", "V", "V", "V", "H", "H", "H", "H", "H", "H", "H", "H", "H", "H", "H", "H", "H", "H", "H", "H", "H", "H", "H", "H", "H", "H", "H", "H", "V", "V", "V", "V", "V", "V", "V", "V", "V", "V", "V", "V", "H", "H", "H", "H", "H", "H", "H", "H", "H", "H", "H", "H", "H", "H", "H", "H", "H", "H", "H", "H", "H", "H", "H", "H", "V", "V", "V", "V", "V", "V", "V", "V", "V", "V", "V", "V", "H", "H", "H", "H", "H", "H", "H", "H", "H", "H", "H", "H", "H", "H", "H", "H", "H", "H", "H", "H", "H", "H", "H", "H", "V", "V", "V", "V", "V", "V", "V", "V", "V", "V", "V", "V", "H", "H", "H", "H", "H", "H", "H", "H", "H", "H", "H", "H"], "cartesian_positions_angstrom": [[-3.58, -2.631, -15.45], [-2.586, 7.917, -15.452], [-3.562, 5.126, -15.438], [-6.462, 4.552, -15.418], [-2.614, 0.15, -15.426], [-6.458, -3.217, -15.407], [-5.458, -0.428, -15.402], [-7.426, -5.987, -15.418], [-4.513, 2.345, -15.39], [-7.365, 1.769, -15.4], [-8.322, -1.003, -15.412], [-1.638, 2.904, -15.405], [-2.281, -1.515, -14.874], [-2.254, 6.243, -14.853], [-5.179, 5.691, -14.848], [-6.157, -4.889, -14.796], [-8.983, 2.344, -14.825], [-6.102, 2.892, -14.756], [-5.176, -2.096, -14.813], [-3.238, 3.46, -14.79], [-1.334, 1.238, -14.817], [-4.193, 0.694, -14.774], [-7.032, 0.102, -14.745], [-8.04, -2.679, -14.753], [-3.877, 6.809, -14.332], [-4.873, -3.752, -14.257], [-8.648, 0.678, -14.272], [-7.706, 3.445, -14.226], [-4.836, 4.043, -14.218], [-0.976, -0.427, -14.246], [-3.911, -0.994, -14.211], [-6.732, -1.585, -14.128], [-2.92, 1.806, -14.137], [-1.951, 4.576, -14.264], [-7.761, -4.36, -14.126], [-5.764, 1.221, -14.068], [-2.314, -1.404, -13.126], [-5.202, 5.818, -13.043], [-2.284, 6.31, -13.073], [-6.242, -4.934, -12.976], [-4.133, 0.702, -12.985], [-5.964, 2.862, -12.944], [-8.921, 2.369, -13.029], [-3.276, 3.469, -12.998], [-1.431, 1.118, -12.948], [-6.989, 0.068, -12.918], [-8.12, -2.752, -12.941], [-3.874, 6.96, -12.56], [-4.962, -3.783, -12.48], [-7.585, 3.458, -12.454], [-8.63, 0.69, -12.5], [-4.798, 4.184, -12.425], [-0.92, -0.538, -12.452], [-3.898, -0.991, -12.422], [-6.805, -1.658, -12.332], [-7.865, -4.474, -12.282], [-2.029, 4.632, -12.51], [-2.931, 1.87, -12.298], [-5.7, 1.174, -12.164], [-5.079, -2.146, -11.946], [-7.42, 1.809, -10.614], [-8.545, -0.964, -10.678], [-3.558, 5.634, -10.631], [-6.343, 4.764, -10.581], [-7.289, -6.339, -10.592], [-2.2, -1.613, -10.61], [-6.654, -3.461, -10.553], [-4.683, 2.767, -10.509], [-1.75, 3.134, -10.563], [-3.727, 0.444, -10.454], [-5.953, -0.599, -10.349], [-4.385, -2.651, -10.315], [-1.934, 7.749, -9.93], [-7.58, 0.005, -8.484], [-3.873, 6.616, -8.445], [-5.707, 3.374, -8.368], [-9.566, 3.37, -8.275], [-5.869, -3.367, -8.246], [-1.892, 3.343, -8.219], [-3.842, 0.102, -8.158], [-3.856, -2.196, -7.56], [-1.909, 7.751, -7.48], [-7.639, 4.41, -7.436], [-3.828, 4.466, -7.456], [-5.803, 1.198, -7.427], [-7.706, -2.144, -7.444], [-1.87, 1.126, -7.433], [-7.693, -2.221, -5.104], [-1.923, 7.773, -5.104], [-5.77, 1.11, -5.104], [-7.693, 4.442, -5.104], [-1.923, 1.11, -5.104], [-3.846, 4.442, -5.104], [-3.846, -2.221, -5.104], [-5.77, -1.11, -4.318], [-7.693, 2.221, -4.318], [-3.846, 2.221, -4.318], [-5.77, 5.552, -4.318], [-7.693, -4.442, -4.318], [-1.923, 5.552, -4.318], [-1.923, -1.11, -4.318], [-5.77, -1.11, -1.963], [-7.693, 2.221, -1.963], [-3.846, 2.221, -1.963], [-5.77, 5.552, -1.963], [-7.693, -4.442, -1.963], [-1.923, 5.552, -1.963], [-1.923, -1.11, -1.963], [-3.846, 0.0, -1.178], [-5.77, 3.331, -1.178], [-1.923, 3.331, -1.178], [-3.846, 6.662, -1.178], [-5.77, -3.331, -1.178], [-7.693, 0.0, -1.178], [-1.923, 9.993, -1.178], [-3.846, 0.0, 1.178], [-5.77, 3.331, 1.178], [-1.923, 3.331, 1.178], [-3.846, 6.662, 1.178], [-5.77, -3.331, 1.178], [-7.693, 0.0, 1.178], [-1.923, 9.993, 1.178], [-1.923, 1.11, 1.963], [-3.846, 4.442, 1.963], [-7.693, -2.221, 1.963], [-1.923, 7.773, 1.963], [-3.846, -2.221, 1.963], [-5.77, 1.11, 1.963], [-7.693, 4.442, 1.963], [-1.923, 1.11, 4.318], [-3.846, 4.442, 4.318], [-7.693, -2.221, 4.318], [-1.923, 7.773, 4.318], [-3.846, -2.221, 4.318], [-5.77, 1.11, 4.318], [-7.693, 4.442, 4.318], [-7.693, -4.442, 5.104], [-1.923, 5.552, 5.104], [-5.77, -1.11, 5.104], [-7.693, 2.221, 5.104], [-1.923, -1.11, 5.104], [-3.846, 2.221, 5.104], [-5.77, 5.552, 5.104], [-5.785, 5.578, 7.455], [-2.008, -1.086, 7.442], [-1.926, 5.602, 7.427], [-7.749, -4.44, 7.558], [-5.759, -1.085, 7.486], [-7.669, 2.252, 7.43], [-5.76, -3.364, 8.408], [-3.822, 0.08, 8.472], [-3.849, 6.694, 8.212], [-5.78, 3.386, 8.334], [-2.031, 3.392, 8.191], [-3.933, 2.226, 7.432], [-9.646, 3.237, 8.253], [-7.726, 0.072, 8.27], [-5.786, -1.089, 9.975], [-7.385, -5.053, 10.229], [-7.524, -2.629, 10.577], [-7.858, 0.528, 10.574], [-4.995, -3.705, 10.61], [-3.66, 6.777, 10.549], [-2.371, 3.803, 10.464], [-3.421, -1.08, 10.652], [-4.864, 3.9, 10.529], [-7.37, 3.417, 10.576], [-0.505, -0.66, 10.591], [-5.31, 1.194, 10.596], [-2.26, 1.318, 10.458], [-3.274, -2.743, 12.409], [-0.166, 5.63, 12.438], [-6.161, 4.581, 12.412], [-6.21, -3.164, 12.556], [-1.181, 2.795, 12.363], [-2.1, 7.67, 12.264], [-5.008, -0.44, 12.449], [-7.02, -6.13, 12.439], [-2.107, -0.056, 12.46], [-6.899, 1.809, 12.459], [-3.26, 5.092, 12.312], [-3.927, 2.318, 12.188], [-4.826, 5.608, 12.968], [-1.858, 6.032, 12.941], [-1.826, -1.769, 12.94], [-6.628, 0.108, 13.023], [-4.836, -2.129, 13.048], [-0.102, 3.996, 13.113], [-2.759, 3.475, 12.978], [-5.843, -4.879, 13.049], [-5.57, 2.925, 12.945], [-0.903, 1.159, 13.027], [-8.581, 2.173, 12.961], [-3.693, 0.67, 12.949], [-3.185, -2.709, 14.2], [-0.277, 5.637, 14.236], [-6.077, 4.52, 14.208], [-6.07, -3.252, 14.324], [-1.243, 2.83, 14.195], [-2.177, 7.787, 14.113], [-5.067, -0.469, 14.249], [-3.179, 5.069, 14.136], [-2.168, 0.044, 14.23], [0.683, 0.598, 14.254], [-6.979, 1.73, 14.226], [-4.076, 2.303, 14.077], [-4.776, 5.62, 14.769], [-1.864, -1.635, 14.754], [-1.895, 6.162, 14.814], [0.012, 3.966, 14.864], [-4.768, -2.138, 14.852], [-6.676, 0.078, 14.826], [-2.844, 3.41, 14.77], [-5.742, -4.937, 14.857], [-5.703, 2.853, 14.756], [-0.911, 8.907, 14.783], [-0.918, 1.164, 14.827], [-3.773, 0.646, 14.763], [-3.492, 6.709, 15.396], [-1.591, 4.51, 15.425], [-4.445, -3.82, 15.427], [-6.38, -1.588, 15.447], [-4.436, 3.963, 15.386], [-0.602, 7.261, 15.418], [-3.452, -1.032, 15.413], [-0.592, -0.524, 15.408], [0.345, 2.29, 15.447], [-5.377, 1.197, 15.403], [-2.514, 1.75, 15.405], [-7.318, 3.372, 15.418], [-0.91, 8.94, 16.6], [0.044, 3.949, 16.658], [-0.918, 1.161, 16.624], [-1.875, -1.607, 16.586], [-4.762, 5.612, 16.59], [-1.876, 6.166, 16.612], [-2.841, 3.39, 16.595], [-3.798, 0.615, 16.59], [-4.761, -2.154, 16.642], [-5.727, -4.938, 16.645], [-5.728, 2.835, 16.585], [-6.684, 0.07, 16.628], [-0.591, -0.506, 17.224], [-1.568, 4.502, 17.227], [-2.518, 1.719, 17.22], [-3.472, -1.046, 17.224], [-4.436, -3.828, 17.226], [-3.473, 6.72, 17.209], [-4.442, 3.942, 17.206], [-5.395, 1.178, 17.222], [-6.363, -1.596, 17.243], [0.36, 2.272, 17.244], [-7.326, 3.389, 17.226], [-0.595, 7.278, 17.225], [-7.0, 1.724, 17.857], [-6.045, -3.271, 17.845], [0.688, 0.605, 17.856], [-2.196, 7.827, 17.852], [-3.168, 5.056, 17.845], [-0.281, 5.614, 17.86], [-1.243, 2.834, 17.855], [-2.189, 0.059, 17.85], [-3.149, -2.715, 17.835], [-6.039, 4.498, 17.841], [-4.116, 2.283, 17.849], [-5.071, -0.485, 17.855], [-0.586, -0.503, 19.045], [-1.549, 4.497, 19.047], [-2.516, 1.722, 19.042], [-3.475, -1.046, 19.041], [-4.438, -3.826, 19.036], [-3.456, 6.717, 19.034], [-4.431, 3.944, 19.034], [-5.402, 1.176, 19.045], [-6.368, -1.597, 19.054], [0.359, 2.276, 19.051], [-7.324, 3.388, 19.045], [-0.581, 7.275, 19.049], [-2.189, 0.061, 19.668], [-3.145, 5.053, 19.669], [-4.114, 2.28, 19.677], [-5.079, -0.488, 19.673], [-6.048, -3.268, 19.651], [-3.144, -2.717, 19.648], [-6.04, 4.5, 19.656], [-6.999, 1.728, 19.683], [-0.276, 5.61, 19.681], [-1.239, 2.833, 19.675], [0.691, 0.612, 19.671], [-2.175, 7.825, 19.674], [-0.909, 8.944, 20.311], [0.044, 3.943, 20.286], [-0.912, 1.166, 20.29], [-1.859, -1.61, 20.267], [-4.749, 5.608, 20.25], [-1.871, 6.163, 20.318], [-2.836, 3.389, 20.311], [-3.793, 0.617, 20.28], [-4.754, -2.164, 20.233], [-5.72, -4.935, 20.254], [-5.714, 2.842, 20.292], [-6.682, 0.061, 20.299]]}}, {"contact_face": "(111)", "contact_strains_percent": [-1.8, -1.8], "area_angstrom2": 51.3, "formula": "H70Si60V45", "electron_barrier_eV": 0.26, "hole_barrier_eV": 0.86, "interface_energy_J_per_m2": 0.96, "depth_of_the_deepest_atom_whose_bonding_differs_from_the_bulks_angstrom": 4.0, "k_mesh": [4, 4, 1], "largest_force_eV_per_angstrom": 0.093, "relaxation_settled": true, "thickest_mixed_layer_angstrom": 1.6, "contact_atoms": 115, "contact_atoms_over_3.6_angstrom_from_the_semiconductors": 83, "structure_from_the_learned_potential": {"lattice_angstrom": [[7.693, 0.0, 0.0], [-3.846, 6.662, 0.0], [1.25, -3.092, 37.063]], "species": ["H", "H", "H", "H", "H", "H", "H", "V", "V", "V", "V", "V", "V", "V", "H", "H", "H", "H", "H", "H", "H", "H", "H", "H", "H", "H", "H", "H", "V", "V", "V", "V", "V", "V", "V", "Si", "Si", "Si", "Si", "Si", "Si", "V", "Si", "Si", "Si", "Si", "Si", "Si", "Si", "Si", "Si", "Si", "Si", "Si", "Si", "Si", "Si", "Si", "Si", "Si", "Si", "Si", "Si", "Si", "Si", "Si", "Si", "Si", "Si", "Si", "Si", "Si", "Si", "Si", "Si", "Si", "Si", "Si", "Si", "Si", "Si", "Si", "Si", "Si", "Si", "Si", "Si", "Si", "Si", "Si", "V", "V", "Si", "Si", "Si", "Si", "Si", "Si", "H", "V", "V", "V", "V", "V", "V", "V", "H", "H", "H", "H", "H", "H", "H", "H", "H", "H", "H", "H", "H", "V", "V", "V", "V", "V", "V", "V", "H", "H", "H", "H", "H", "H", "H", "H", "H", "H", "H", "H", "H", "H", "V", "V", "V", "V", "V", "V", "V", "H", "H", "H", "H", "H", "H", "H", "H", "H", "H", "H", "H", "H", "H", "V", "V", "V", "V", "V", "V", "V", "H", "H", "H", "H", "H", "H", "H"], "cartesian_positions_angstrom": [[0.338, 0.988, -15.521], [-1.276, 5.754, -15.515], [3.654, 4.805, -15.502], [3.089, 1.97, -15.497], [5.844, 2.884, -15.502], [5.277, 0.06, -15.496], [0.895, 3.849, -15.487], [1.99, 0.679, -14.93], [-2.365, 4.482, -14.896], [3.074, 6.398, -14.888], [-0.206, 2.56, -14.882], [4.725, 1.637, -14.856], [0.361, 5.446, -14.85], [2.539, 3.555, -14.834], [-2.953, 6.063, -14.342], [1.448, 2.255, -14.275], [4.203, 3.244, -14.261], [3.617, 0.364, -14.251], [-0.709, 4.147, -14.248], [6.367, 1.317, -14.233], [1.997, 5.143, -14.182], [1.872, 0.608, -13.123], [3.047, 6.469, -13.102], [-2.209, 4.464, -13.091], [-0.19, 2.435, -13.052], [4.648, 1.653, -13.028], [0.399, 5.493, -13.021], [2.548, 3.58, -12.988], [-3.034, 5.961, -12.53], [1.495, 2.204, -12.44], [4.268, 3.345, -12.413], [3.471, 0.385, -12.392], [-0.508, 4.071, -12.402], [6.275, 1.334, -12.338], [2.049, 5.236, -12.242], [3.158, 2.077, -10.642], [-1.552, 5.476, -10.678], [-1.763, 3.004, -10.576], [7.387, 0.15, -10.579], [1.279, 3.698, -10.543], [4.843, 0.074, -10.508], [3.915, 4.353, -10.042], [0.066, 6.633, -8.315], [1.846, 3.369, -8.282], [0.003, 0.046, -8.26], [5.78, 3.267, -8.242], [1.975, 1.124, -7.537], [3.83, 4.456, -7.501], [-0.042, 4.466, -7.432], [5.759, 1.081, -7.403], [1.923, 1.11, -5.104], [0.0, 4.442, -5.104], [5.77, 1.11, -5.104], [3.846, 4.442, -5.104], [3.846, 2.221, -4.318], [1.923, 5.552, -4.318], [0.0, 2.221, -4.318], [-1.923, 5.552, -4.318], [3.846, 2.221, -1.963], [1.923, 5.552, -1.963], [0.0, 2.221, -1.963], [-1.923, 5.552, -1.963], [-1.923, 3.331, -1.178], [-3.846, 6.662, -1.178], [1.923, 3.331, -1.178], [0.0, 6.662, -1.178], [-1.923, 3.331, 1.178], [-3.846, 6.662, 1.178], [1.923, 3.331, 1.178], [0.0, 6.662, 1.178], [0.0, 4.442, 1.963], [1.923, 1.11, 1.963], [3.846, 4.442, 1.963], [5.77, 1.11, 1.963], [0.0, 4.442, 4.318], [1.923, 1.11, 4.318], [3.846, 4.442, 4.318], [5.77, 1.11, 4.318], [1.923, 5.552, 5.104], [3.846, 2.221, 5.104], [-1.923, 5.552, 5.104], [0.0, 2.221, 5.104], [1.967, 5.662, 7.428], [0.031, 2.131, 7.437], [3.784, 2.244, 7.479], [-1.862, 5.497, 7.49], [-1.891, 3.232, 8.247], [1.817, 3.489, 8.234], [0.055, 6.616, 8.382], [3.86, 6.476, 8.506], [1.948, 1.191, 9.065], [1.76, 5.662, 10.108], [-0.92, 5.98, 10.51], [5.892, 2.937, 10.559], [1.26, 3.251, 10.562], [3.488, 2.122, 10.626], [0.089, 1.005, 10.613], [3.922, 4.756, 10.605], [5.447, 0.051, 11.687], [2.092, 0.851, 12.259], [-2.142, 4.628, 12.343], [0.495, 5.489, 12.383], [-0.162, 2.628, 12.436], [2.688, 3.639, 12.457], [3.238, 6.342, 12.455], [4.881, 1.686, 12.484], [-2.771, 6.186, 13.017], [3.725, 0.384, 13.026], [4.393, 3.326, 13.043], [-0.548, 4.257, 13.074], [1.536, 2.375, 13.071], [6.538, 1.297, 13.099], [2.056, 5.162, 13.138], [2.138, 0.768, 14.179], [-2.23, 4.574, 14.221], [-0.068, 2.654, 14.28], [3.231, 6.453, 14.277], [4.886, 1.707, 14.292], [2.691, 3.621, 14.287], [3.78, 0.398, 14.837], [-2.787, 6.157, 14.85], [1.595, 2.339, 14.858], [4.352, 3.31, 14.859], [-0.572, 4.275, 14.873], [2.086, 5.209, 14.899], [6.534, 1.378, 14.895], [-1.149, 5.827, 15.487], [3.251, 2.016, 15.481], [-1.69, 2.988, 15.49], [0.5, 1.07, 15.492], [3.782, 4.894, 15.489], [5.41, 0.122, 15.502], [1.04, 3.92, 15.504], [2.142, 5.202, 16.701], [-0.602, 4.249, 16.688], [4.341, 3.298, 16.672], [3.791, 0.444, 16.673], [-2.798, 6.15, 16.67], [1.595, 2.347, 16.677], [6.538, 1.391, 16.693], [5.432, 0.127, 17.312], [-1.153, 5.839, 17.306], [3.792, 4.888, 17.299], [3.241, 2.03, 17.296], [0.498, 1.074, 17.302], [1.044, 3.932, 17.312], [-1.704, 2.982, 17.301], [2.696, 3.614, 17.936], [-0.055, 2.658, 17.932], [4.888, 1.714, 17.935], [0.492, 5.516, 17.943], [-2.252, 4.566, 17.928], [2.146, 0.76, 17.938], [3.242, 6.469, 17.936], [5.443, 0.128, 19.126], [-1.151, 5.84, 19.12], [3.79, 4.882, 19.115], [3.244, 2.032, 19.118], [0.502, 1.072, 19.119], [1.045, 3.937, 19.124], [-1.701, 2.977, 19.114], [4.89, 1.715, 19.754], [2.148, 0.764, 19.76], [3.244, 6.467, 19.749], [2.689, 3.618, 19.753], [-0.049, 2.66, 19.745], [0.495, 5.528, 19.756], [-2.255, 4.568, 19.739], [2.142, 5.202, 20.385], [-0.604, 4.248, 20.345], [4.342, 3.299, 20.363], [3.795, 0.446, 20.398], [-2.798, 6.152, 20.371], [1.596, 2.345, 20.386], [6.541, 1.392, 20.362]]}, "structure_relaxed_in_r2scan": {"lattice_angstrom": [[7.693, 0.0, 0.0], [-3.846, 6.662, 0.0], [1.259, -3.134, 37.099]], "species": ["H", "H", "H", "H", "H", "H", "H", "V", "V", "V", "V", "V", "V", "V", "H", "H", "H", "H", "H", "H", "H", "H", "H", "H", "H", "H", "H", "H", "V", "V", "V", "V", "V", "V", "V", "Si", "Si", "Si", "Si", "Si", "Si", "V", "Si", "Si", "Si", "Si", "Si", "Si", "Si", "Si", "Si", "Si", "Si", "Si", "Si", "Si", "Si", "Si", "Si", "Si", "Si", "Si", "Si", "Si", "Si", "Si", "Si", "Si", "Si", "Si", "Si", "Si", "Si", "Si", "Si", "Si", "Si", "Si", "Si", "Si", "Si", "Si", "Si", "Si", "Si", "Si", "Si", "Si", "Si", "Si", "V", "V", "Si", "Si", "Si", "Si", "Si", "Si", "H", "V", "V", "V", "V", "V", "V", "V", "H", "H", "H", "H", "H", "H", "H", "H", "H", "H", "H", "H", "H", "V", "V", "V", "V", "V", "V", "V", "H", "H", "H", "H", "H", "H", "H", "H", "H", "H", "H", "H", "H", "H", "V", "V", "V", "V", "V", "V", "V", "H", "H", "H", "H", "H", "H", "H", "H", "H", "H", "H", "H", "H", "H", "V", "V", "V", "V", "V", "V", "V", "H", "H", "H", "H", "H", "H", "H"], "cartesian_positions_angstrom": [[0.309, 1.02, -15.541], [-1.301, 5.783, -15.541], [3.635, 4.842, -15.535], [3.072, 2.009, -15.53], [5.827, 2.915, -15.524], [5.253, 0.094, -15.514], [0.877, 3.88, -15.516], [1.972, 0.715, -14.97], [-2.386, 4.508, -14.913], [3.05, 6.429, -14.899], [-0.222, 2.593, -14.896], [4.708, 1.676, -14.876], [0.338, 5.47, -14.876], [2.524, 3.592, -14.862], [-2.975, 6.097, -14.364], [1.442, 2.296, -14.289], [4.192, 3.278, -14.248], [3.601, 0.398, -14.278], [-0.722, 4.178, -14.256], [6.34, 1.35, -14.225], [1.971, 5.177, -14.182], [1.84, 0.645, -13.15], [3.009, 6.506, -13.108], [-2.22, 4.503, -13.109], [-0.193, 2.468, -13.042], [4.631, 1.69, -13.037], [0.36, 5.541, -13.049], [2.554, 3.617, -13.021], [-3.061, 6.0, -12.59], [1.497, 2.247, -12.489], [4.267, 3.385, -12.397], [3.432, 0.418, -12.467], [-0.52, 4.099, -12.455], [6.256, 1.369, -12.376], [2.002, 5.248, -12.302], [3.201, 2.063, -10.651], [-1.607, 5.538, -10.728], [-1.701, 3.032, -10.591], [7.331, 0.143, -10.631], [1.273, 3.708, -10.58], [4.65, -0.112, -10.532], [3.919, 4.386, -10.088], [0.083, 6.616, -8.292], [1.888, 3.35, -8.331], [0.008, 0.034, -8.285], [5.808, 3.282, -8.274], [1.977, 1.113, -7.541], [3.851, 4.465, -7.493], [0.0, 4.434, -7.424], [5.776, 1.097, -7.413], [1.923, 1.11, -5.104], [0.0, 4.442, -5.104], [5.77, 1.11, -5.104], [3.846, 4.442, -5.104], [3.846, 2.221, -4.318], [1.923, 5.552, -4.318], [0.0, 2.221, -4.318], [-1.923, 5.552, -4.318], [3.846, 2.221, -1.963], [1.923, 5.552, -1.963], [0.0, 2.221, -1.963], [-1.923, 5.552, -1.963], [-1.923, 3.331, -1.178], [-3.846, 6.662, -1.178], [1.923, 3.331, -1.178], [0.0, 6.662, -1.178], [-1.923, 3.331, 1.178], [-3.846, 6.662, 1.178], [1.923, 3.331, 1.178], [0.0, 6.662, 1.178], [0.0, 4.442, 1.963], [1.923, 1.11, 1.963], [3.846, 4.442, 1.963], [5.77, 1.11, 1.963], [0.0, 4.442, 4.318], [1.923, 1.11, 4.318], [3.846, 4.442, 4.318], [5.77, 1.11, 4.318], [1.923, 5.552, 5.104], [3.846, 2.221, 5.104], [-1.923, 5.552, 5.104], [0.0, 2.221, 5.104], [1.96, 5.643, 7.408], [0.057, 2.21, 7.43], [3.836, 2.273, 7.48], [-1.898, 5.561, 7.505], [-1.864, 3.296, 8.266], [1.884, 3.49, 8.307], [0.096, 6.657, 8.36], [3.799, 6.594, 8.465], [1.991, 1.151, 9.053], [1.831, 5.621, 9.985], [-0.818, 6.034, 10.515], [5.889, 3.003, 10.608], [1.267, 3.239, 10.578], [3.508, 2.094, 10.637], [0.151, 0.951, 10.644], [3.925, 4.742, 10.672], [5.465, 0.021, 11.636], [2.106, 0.831, 12.28], [-2.142, 4.623, 12.422], [0.543, 5.478, 12.424], [-0.166, 2.623, 12.456], [2.706, 3.586, 12.496], [3.208, 6.336, 12.497], [4.902, 1.673, 12.526], [-2.78, 6.187, 13.003], [3.756, 0.37, 13.024], [4.408, 3.329, 13.045], [-0.533, 4.248, 13.064], [1.522, 2.354, 13.047], [6.546, 1.299, 13.084], [2.095, 5.11, 13.134], [2.139, 0.758, 14.149], [-2.217, 4.563, 14.225], [-0.072, 2.638, 14.254], [3.241, 6.431, 14.281], [4.885, 1.687, 14.288], [2.704, 3.593, 14.28], [3.777, 0.401, 14.824], [-2.782, 6.141, 14.824], [1.589, 2.324, 14.837], [4.366, 3.287, 14.845], [-0.578, 4.248, 14.86], [2.126, 5.174, 14.893], [6.533, 1.356, 14.88], [-1.133, 5.811, 15.456], [3.253, 1.999, 15.469], [-1.681, 2.97, 15.483], [0.5, 1.052, 15.474], [3.801, 4.873, 15.481], [5.407, 0.083, 15.486], [1.042, 3.912, 15.484], [2.147, 5.179, 16.686], [-0.605, 4.228, 16.664], [4.342, 3.276, 16.654], [3.792, 0.426, 16.642], [-2.803, 6.132, 16.644], [1.592, 2.331, 16.654], [6.531, 1.366, 16.674], [5.435, 0.1, 17.306], [-1.151, 5.821, 17.279], [3.8, 4.862, 17.296], [3.242, 2.008, 17.284], [0.494, 1.056, 17.289], [1.042, 3.913, 17.301], [-1.707, 2.953, 17.291], [2.696, 3.596, 17.943], [-0.058, 2.643, 17.937], [4.885, 1.691, 17.933], [0.488, 5.497, 17.944], [-2.244, 4.55, 17.934], [2.144, 0.743, 17.939], [3.244, 6.449, 17.943], [5.438, 0.112, 19.118], [-1.161, 5.828, 19.107], [3.781, 4.869, 19.119], [3.231, 2.017, 19.111], [0.49, 1.062, 19.116], [1.041, 3.926, 19.118], [-1.711, 2.966, 19.11], [4.88, 1.695, 19.748], [2.137, 0.749, 19.772], [3.237, 6.454, 19.766], [2.684, 3.604, 19.773], [-0.058, 2.654, 19.758], [0.488, 5.513, 19.761], [-2.261, 4.557, 19.761], [2.134, 5.191, 20.405], [-0.609, 4.24, 20.354], [4.338, 3.283, 20.388], [3.782, 0.433, 20.412], [-2.807, 6.142, 20.398], [1.587, 2.332, 20.406], [6.535, 1.386, 20.381]]}}], "notes_on_the_results": {"notes": ["in 2 of its 3 cells the two crystals have mixed, so the interface isn't abrupt: the barrier there is that of the mixed layer found, and not of the contact's own crystal and face, and the interface energy includes the heat of that reaction, as far as this thin cell and short search let it go", "the search could add or remove atoms at the chemical potentials given, as if from a reservoir, and the interface energy includes what that gained; had the two crystals been their only source, with pure elements left over, the same cells would give 1.47 J/m², or less if those elements reacted in turn"]}, "run_times": ["structure search with the learned potential PET-MAD, 3 runs (175 to 302 atoms): 1,064 to 1,664 s each on 16 vCPUs (AMD EPYC, Intel Xeon).", "r²SCAN relaxation in our DFT code, 3 runs (175 to 302 atoms): 129 to 733 s each on 16 vCPUs (AMD EPYC).", "r²SCAN single point in our DFT code (175 atoms): 401 s on 16 vCPUs (AMD EPYC).", "r²SCAN single point in our DFT code (302 atoms): 286 s on 60 vCPUs (Intel Xeon).", "r²SCAN single point in our DFT code (175 atoms): 98 s on 16 vCPUs (AMD EPYC)."]}